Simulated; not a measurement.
{"material": "amorphous La₀.₇Sc₀.₃O₁.₂₉N₀.₁₄ on GaN", "family": "amorphous insulators on GaN and silicon carbide", "design": {"channel": "GaN", "host": "La", "guest": "Sc", "share": 0.3, "nitrogen": 0.1}, "what": "one cell of amorphous La₀.₇Sc₀.₃O₁.₂₉N₀.₁₄", "formula": "La28Sc12N6O51", "method": "Quenched from the melt with the learned potential PET-MAD, which also gave the vibrations, and relaxed with its cell in r²SCAN (our DFT code). The gap with vibrations is from one snapshot, so its difference from the gap at rest is noisy. A gap is at Γ. It passes over one filled level for every 20 anions, and up to as many empty ones that are spread over fewer than ten atoms. The optical permittivity is from r²SCAN in VASP.", "check_against_measurements": {"summary": "Barriers for holes were compared with 18 photoemission values from three groups, mostly of simple oxides on GaN. A change of insulator within one group's values was 0.63 eV off, against 1.03 eV for predicting no change, but among the metal oxides alone it was hardly better than predicting no change. Barriers for electrons failed the same check (1.6 eV off, no better than no change), and oxynitrides, the interface's own dipole and the other properties are unchecked.", "properties": {"barrier for holes": {"bar": "missed, with an error in a change of 0.63 eV, where 0.5 was allowed and predicting no change gives 1.03", "least_change_taken_as_resolved": "0.65 eV"}}, "failed": {"barrier for electrons": "an error in a change of 1.63 eV, against a bar of 0.50 and 1.60 for predicting no change"}}, "known_limit": "Against 12 measured cases on GaN and SiC, ten of this method's conduction edges were within about 0.8 eV, as often high as low. MgO's was about 3 eV too low, and that of an oxide of Al and Ti 1.5 eV too high. So a change in the barrier for electrons between insulators was no better than predicting none.", "caveats": ["By our own rule, a cell is partly crystallised if its cations' strongest Bragg peak is over half a perfect crystal's. Glassy ones have 0.15 to 0.4 of it, and some lie between.", "The hybrid's gaps of these glasses can miss those of real films by about 2 eV either way. Silica's is 9.9 eV against a measured 8.9 (Afanas'ev and Stesmans, 2000), and MgO's barriers on GaN are 2.3 eV for holes and 0.1 for electrons, against a measured 1.2 and 2.8 (Supardan and colleagues, 2019)."], "quench_ps": 14.4, "partly_crystallised": false, "density_g_cm3": 5.487, "optical_permittivity_zz": 4.578, "gap_ev": {"r2scan": 2.258, "hse06": 2.998, "dielectric_dependent_pbe0": 3.513, "dielectric_dependent_pbe0_with_vibrations": 3.323}, "cations": {"La": {"anions_around": 6.071, "median_bond_angstrom": 2.448}, "Sc": {"anions_around": 5.667, "median_bond_angstrom": 2.118}}, "largest_force_left_ev_angstrom": 0.037, "structure_from_learned_potential": {"lattice_angstrom": [[11.684, 0.0, 0.0], [0.0, 11.684, 0.0], [0.0, 0.0, 11.684]], "sites_fractional": [["La", 0.9664, 0.673, 0.0173], ["O", 0.1468, 0.7598, 0.1], ["La", 0.876, 0.4434, 0.7075], ["O", 0.846, 0.5769, 0.8693], ["O", 0.0634, 0.4981, 0.6826], ["O", 0.3604, 0.9491, 0.9193], ["La", 0.1352, 0.4169, 0.5169], ["La", 0.5946, 0.7348, 0.454], ["La", 0.034, 0.1908, 0.0057], ["La", 0.1713, 0.8652, 0.9213], ["La", 0.4447, 0.4734, 0.3733], ["La", 0.6525, 0.1789, 0.8311], ["La", 0.2679, 0.1424, 0.241], ["O", 0.1668, 0.8392, 0.5154], ["O", 0.0628, 0.5042, 0.33], ["O", 0.41, 0.1515, 0.0859], ["Sc", 0.3019, 0.1117, 0.9482], ["O", 0.251, 0.041, 0.5767], ["La", 0.4057, 0.195, 0.528], ["O", 0.2914, 0.574, 0.2942], ["O", 0.7851, 0.7285, 0.3654], ["N", 0.5847, 0.0964, 0.5017], ["O", 0.5488, 0.3436, 0.5038], ["O", 0.917, 0.3538, 0.4671], ["Sc", 0.8701, 0.7956, 0.5084], ["N", 0.7401, 0.5716, 0.6249], ["La", 0.1528, 0.6915, 0.3823], ["Sc", 0.3821, 0.9614, 0.736], ["O", 0.307, 0.3183, 0.3723], ["La", 0.1827, 0.4476, 0.177], ["O", 0.385, 0.0674, 0.3777], ["N", 0.6693, 0.2595, 0.0243], ["O", 0.9759, 0.6608, 0.4962], ["O", 0.9642, 0.8731, 0.9156], ["O", 0.603, 0.519, 0.0131], ["La", 0.0811, 0.9206, 0.2084], ["O", 0.1817, 0.042, 0.0732], ["O", 0.3527, 0.515, 0.0552], ["N", 0.3601, 0.1382, 0.7702], ["Sc", 0.6167, 0.9688, 0.618], ["La", 0.5721, 0.0587, 0.3039], ["O", 0.5377, 0.6286, 0.2771], ["Sc", 0.4613, 0.5832, 0.9337], ["O", 0.5105, 0.3355, 0.8466], ["La", 0.6657, 0.6694, 0.133], ["O", 0.6961, 0.9877, 0.1272], ["O", 0.5602, 0.9715, 0.7871], ["La", 0.4941, 0.3369, 0.0454], ["O", 0.2413, 0.3051, 0.6494], ["O", 0.9677, 0.8731, 0.6332], ["Sc", 0.322, 0.9199, 0.461], ["O", 0.3446, 0.5074, 0.7997], ["O", 0.8214, 0.0837, 0.9345], ["O", 0.7199, 0.8103, 0.9645], ["O", 0.2608, 0.8265, 0.7473], ["O", 0.1171, 0.2601, 0.186], ["O", 0.0286, 0.1143, 0.6143], ["La", 0.7307, 0.2217, 0.5217], ["O", 0.8862, 0.8147, 0.1536], ["O", 0.7171, 0.3173, 0.7051], ["O", 0.1062, 0.6708, 0.8644], ["N", 0.274, 0.8493, 0.3015], ["La", 0.959, 0.2104, 0.3078], ["O", 0.2218, 0.5971, 0.5423], ["La", 0.1412, 0.4712, 0.8679], ["La", 0.3477, 0.7192, 0.1721], ["Sc", 0.184, 0.1426, 0.6967], ["O", 0.7555, 0.158, 0.3043], ["La", 0.0877, 0.7116, 0.6685], ["Sc", 0.8398, 0.9297, 0.0226], ["O", 0.4869, 0.7364, 0.0241], ["La", 0.5779, 0.4642, 0.6677], ["O", 0.8913, 0.2782, 0.1298], ["La", 0.8122, 0.4172, 0.0117], ["O", 0.8212, 0.5532, 0.1628], ["La", 0.3704, 0.6791, 0.6647], ["Sc", 0.0712, 0.9854, 0.5077], ["O", 0.6285, 0.8799, 0.3183], ["La", 0.723, 0.7117, 0.7726], ["N", 0.4552, 0.8648, 0.5776], ["O", 0.4802, 0.5834, 0.5275], ["O", 0.5378, 0.6452, 0.7844], ["O", 0.7203, 0.8317, 0.5922], ["O", 0.2485, 0.2885, 0.9326], ["O", 0.7518, 0.0804, 0.6742], ["Sc", 0.3485, 0.3184, 0.7941], ["O", 0.1227, 0.0724, 0.8444], ["O", 0.0526, 0.4988, 0.0434], ["O", 0.9314, 0.0488, 0.1439], ["La", 0.5508, 0.9195, 0.9804], ["La", 0.873, 0.5359, 0.3697], ["La", 0.924, 0.0221, 0.7599], ["O", 0.9282, 0.9174, 0.3957], ["Sc", 0.7711, 0.1514, 0.1158], ["O", 0.1048, 0.0724, 0.3553], ["O", 0.9643, 0.3359, 0.8772], ["Sc", 0.799, 0.8886, 0.2792]]}, "structure_after_r2scan": {"lattice_angstrom": [[11.787, -0.088, -0.308], [-0.088, 11.739, 0.093], [-0.308, 0.093, 11.663]], "sites_fractional": [["La", 0.9677, 0.6605, 0.0267], ["O", 0.1414, 0.7532, 0.1076], ["La", 0.8732, 0.4538, 0.735], ["O", 0.8291, 0.5767, 0.8919], ["O", 0.0642, 0.4917, 0.699], ["O", 0.3473, 0.9471, 0.9135], ["La", 0.1182, 0.4241, 0.5324], ["La", 0.5907, 0.749, 0.4475], ["La", 0.0099, 0.1911, 0.0109], ["La", 0.1696, 0.8534, 0.9263], ["La", 0.4571, 0.4759, 0.3527], ["La", 0.6904, 0.1983, 0.8357], ["La", 0.2808, 0.1385, 0.2214], ["O", 0.164, 0.8357, 0.5026], ["O", 0.0663, 0.5008, 0.3279], ["O", 0.4119, 0.1234, 0.0708], ["Sc", 0.2869, 0.1103, 0.9351], ["O", 0.2395, 0.03, 0.5859], ["La", 0.4262, 0.1797, 0.5552], ["O", 0.2967, 0.5709, 0.2928], ["O", 0.7766, 0.7333, 0.3656], ["N", 0.6038, 0.106, 0.5124], ["O", 0.4901, 0.3552, 0.508], ["O", 0.9239, 0.3499, 0.4646], ["Sc", 0.8645, 0.7899, 0.5115], ["N", 0.7487, 0.5824, 0.6344], ["La", 0.1594, 0.6877, 0.3759], ["Sc", 0.3688, 0.9589, 0.7331], ["O", 0.372, 0.3308, 0.2228], ["La", 0.1861, 0.4413, 0.1782], ["O", 0.3833, 0.0842, 0.3881], ["N", 0.6553, 0.2453, 0.0428], ["O", 0.9777, 0.6604, 0.4886], ["O", 0.9628, 0.8677, 0.926], ["O", 0.5866, 0.5138, 0.0296], ["La", 0.0819, 0.9194, 0.2101], ["O", 0.1706, 0.0377, 0.0682], ["O", 0.3237, 0.5537, 0.0287], ["N", 0.3434, 0.136, 0.7677], ["Sc", 0.6163, 0.9707, 0.6295], ["La", 0.5748, 0.0756, 0.3172], ["O", 0.5384, 0.644, 0.2701], ["Sc", 0.4651, 0.5928, 0.934], ["O", 0.5233, 0.323, 0.8133], ["La", 0.6705, 0.6846, 0.1343], ["O", 0.7023, 0.9802, 0.1297], ["O", 0.5496, 0.986, 0.7884], ["La", 0.4754, 0.3195, 0.0441], ["O", 0.239, 0.301, 0.634], ["O", 0.9746, 0.8638, 0.6371], ["Sc", 0.3129, 0.9295, 0.4552], ["O", 0.3586, 0.5051, 0.7923], ["O", 0.8355, 0.0808, 0.9476], ["O", 0.7126, 0.8179, 0.9628], ["O", 0.2597, 0.811, 0.7471], ["O", 0.1208, 0.2526, 0.1912], ["O", 0.0115, 0.1118, 0.6021], ["La", 0.7857, 0.1934, 0.5368], ["O", 0.8828, 0.8139, 0.1617], ["O", 0.7283, 0.3193, 0.6715], ["O", 0.0962, 0.6729, 0.8695], ["N", 0.2851, 0.8487, 0.3], ["La", 0.9744, 0.2005, 0.3136], ["O", 0.2188, 0.5984, 0.5477], ["La", 0.1823, 0.4947, 0.8822], ["La", 0.3533, 0.7207, 0.1683], ["Sc", 0.1762, 0.1455, 0.6855], ["O", 0.7705, 0.1385, 0.3145], ["La", 0.0926, 0.7068, 0.6648], ["Sc", 0.8375, 0.9224, 0.0267], ["O", 0.4899, 0.7452, 0.0241], ["La", 0.5826, 0.4654, 0.6577], ["O", 0.8869, 0.276, 0.1427], ["La", 0.7845, 0.4152, 0.0331], ["O", 0.8208, 0.5584, 0.1723], ["La", 0.3816, 0.6824, 0.6545], ["Sc", 0.0668, 0.9762, 0.5088], ["O", 0.6295, 0.8992, 0.3234], ["La", 0.7242, 0.7188, 0.7781], ["N", 0.4502, 0.8804, 0.5787], ["O", 0.4863, 0.5945, 0.5173], ["O", 0.5436, 0.6457, 0.785], ["O", 0.7213, 0.8398, 0.5949], ["O", 0.2791, 0.2963, 0.9315], ["O", 0.763, 0.0699, 0.6956], ["Sc", 0.3564, 0.3159, 0.7807], ["O", 0.1129, 0.0923, 0.8412], ["O", 0.0545, 0.4774, 0.0291], ["O", 0.9346, 0.0493, 0.1589], ["La", 0.5414, 0.9402, 0.9816], ["La", 0.876, 0.5349, 0.3699], ["La", 0.9329, 0.0064, 0.7668], ["O", 0.9218, 0.9211, 0.407], ["Sc", 0.7699, 0.1431, 0.1288], ["O", 0.1168, 0.0583, 0.3584], ["O", 0.8685, 0.3109, 0.8858], ["Sc", 0.7972, 0.9021, 0.282]]}, "run_times": ["r²SCAN and HSE06 on the channel's crystal in our DFT code (4 atoms): 11 s on 16 vCPUs (Intel Xeon).", "melt, quench and vibrations of the glass with PET-MAD, 6 runs (97 atoms): 1,941 to 2,314 s each on 4 vCPUs (AMD EPYC).", "r²SCAN relaxation of the glass in our DFT code, 6 runs (97 atoms): 365 to 1,195 s each on 16 vCPUs (Intel Xeon).", "levels of the glass in our DFT code, once with HSE06 and twice with dielectric-dependent PBE0, 6 runs (97 atoms): 465 to 896 s each on 16 vCPUs (Intel Xeon).", "melt and quench of the insulator on the channel with PET-MAD, 10 runs (281 atoms): 488 to 1,452 s each on 16 vCPUs (AMD EPYC, Intel Xeon).", "r²SCAN relaxation of the stack in our DFT code, 10 runs (371 atoms): 765 to 2,161 s each on 16 vCPUs (Intel Xeon)."]}